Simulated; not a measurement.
{"formula": "Be2Sn2As3P", "space_group": "C2", "property": "dielectric response", "method": {"name": "r²SCAN perturbation theory, at 0 K", "program": "dft", "known_error": "In our tests against measurements, in r²SCAN, electronic permittivities of main-group and closed-shell compounds were typically 4% too high (65 crystals), and static ones under 20 were 4% off (85, mostly measured at room temperature)."}, "notes": ["In our tests on crystals that have gaps under 1.5 eV and no Pb or Bi, the electronic permittivity was up to 40% off.", "The indices and the reflectance, at normal incidence, hold well below the gap and above the vibrations, and the polarisability is by Clausius and Mossotti's relation. A single permittivity is a mean over directions, and the single index and the reflectance follow from the mean electronic permittivity. The principal indices are listed lowest first, and the birefringence is their spread.", "Tensors have x along a and y in the plane of a and b, and a Born tensor is that of the atom at its site's listed position, with a row for each direction of the field. An element's sites are numbered in the structure's order.", "The listed frequencies are harmonic, at Γ and transverse, with each degenerate set given once. Stability away from Γ wasn't calculated.", "The static permittivity is for a cell that keeps its shape, so it leaves out any part from a piezoelectric strain.", "The values leave out spin–orbit coupling."], "caution": "Some of these results are doubtful; see the notes after them.", "values": {"static_permittivity": 12.9, "electronic_permittivity": 11.0, "ionic_permittivity": 1.86, "refractive_index": 3.32, "principal_refractive_indices": [3.242, 3.362, 3.366], "birefringence": 0.124, "reflectance_below_the_gap": 0.289, "electronic_polarisability_Å3_per_formula_unit": 31.8, "static_permittivity_tensor": [[12.8, 0, 0], [0, 12.9, 0], [0, 0, 13.1]], "electronic_permittivity_tensor": [[10.5, 0, -0.2], [0, 11.3, 0], [-0.2, 0, 11.3]], "born_charges_e": [{"site": "Be", "mean": 1.19, "tensor": [[1.27, 0.21, 0.11], [-0.18, 1.13, 0.4], [0.1, -0.37, 1.18]]}, {"site": "Sn", "mean": 2.34, "tensor": [[2.43, -0.24, 0.03], [0.24, 2.28, -0.45], [0.06, 0.52, 2.31]]}, {"site": "As1", "mean": -1.67, "tensor": [[-1.39, 0, -0.28], [0, -1.49, 0], [-0.14, 0, -2.13]]}, {"site": "As2", "mean": -1.68, "tensor": [[-1.84, 0.43, -0.1], [0.21, -1.75, 0.12], [-0.12, 0.2, -1.47]]}, {"site": "P", "mean": -2.03, "tensor": [[-2.33, 0, 0.2], [0, -1.84, 0], [0.06, 0, -1.91]]}], "infrared_active_frequencies_cm-1": [88, 89, 119, 128, 142, 158, 200, 206, 228, 229, 229, 233, 254, 304, 326, 450, 453, 491, 492, 533, 542], "permittivity_that_each_adds": [0.01, 0.01, 0.0, 0.37, 0.14, 0.2, 0.01, 0.02, 0.06, 0.02, 0.17, 0.13, 0.01, 0.04, 0.09, 0.05, 0.01, 0.15, 0.17, 0.03, 0.17], "other_optical_frequencies_cm-1": [], "highest_polar_longitudinal_frequency_cm-1": 556}, "structure": {"cell": {"a": 12.473, "b": 5.562, "c": 5.561, "beta": 116.28}, "sites": [["Be", "4c", 0.1214, 0, 0.3804], ["Sn", "4c", 0.1241, 0.4876, 0.87], ["As", "2a", 0, 0.7955, 0], ["As", "4c", 0.2499, 0.7439, 0.6952], ["P", "2b", 0, 0.1954, 0.5]], "relaxed_in": "r²SCAN", "starting_structure": "a calculated one from the Open Quantum Materials Database"}, "ground_state": {"method": "r²SCAN", "program": "dft", "energy_above_hull_meV_per_atom": 3, "magnetic_order": "none"}, "notes_on_the_results": {"notes": ["The k-mesh may be coarse for the vibrations. It wasn't refined further, since a small error in their forces would change the static permittivity by under 4%.", "The least direct gap is only 1.20 eV in r²SCAN, whose gaps are usually too narrow, so the electronic permittivity and the figures that follow from it may be too large. In our tests r²SCAN's ε∞ was 7% above measurement in GaAs, but 29% in Cu₂O, whose band edge has d states.", "Of the 1.86 that the ions add to the mean permittivity, 0.37 comes from the vibration at 128 cm⁻¹ (kinetic energy 60% As and 31% Sn), 0.20 from that at 158 cm⁻¹ (66% As, 14% P and 12% Sn) and 0.17 from that at 542 cm⁻¹ (81% Be and 16% P). The polar vibrations' mean frequency, weighted by what each adds and taken over inverse squares, is 193 cm⁻¹. That leaves out those under 128 cm⁻¹, which together add only 0.02.", "The lowest optical vibration's kinetic energy is 61% Sn and 35% As, and the highest one's 81% Be and 16% P.", "The remaining notes are on the crystal's structure and ground state.", "At its size, the gap in r²SCAN is typically 20 to 40% too narrow, by our tests, and can be under half the real one."]}, "run_times": {"this_property": ["r²SCAN DFPT Γ-point phonons, permittivity and Born charges with their ground state (8 atoms, 128 k-points, 432-point k-mesh for the density and further k-points of its own for the field's response): 55 s on 16 vCPUs (AMD EPYC)."]}}